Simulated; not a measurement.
{"formula": "K2HfBr2Cl4", "space_group": "C2/m", "property": "refractive index and optical absorption", "method": {"name": "r²SCAN+rVV10 by independent particles, moved to HSE06's gap, without excitons, local fields, phonons or spin–orbit coupling", "program": "dft", "known_error": "In our tests on 54 crystals with direct gaps over 1.2 eV, it missed the refractive index measured below the gap by 3% on average, while Abbe numbers were about a quarter too high, and absorption near the edge was often only half the measured."}, "notes": ["The onsets rest on HSE06's gap, which is too narrow in such halides, and leave out excitons, which lower a real edge and so take back part of that error. In our tests on five, that gap lay from 1.5 eV under the measured edge of absorption to 0.3 above it.", "Coordinates of k are in the reciprocal axes of the conventional cell.", "The remaining notes are on the crystal's structure and ground state.", "The gap of a halide in r²SCAN+rVV10 is typically 25 to 35% too narrow, by our tests.", "With spin–orbit coupling a gap in r²SCAN+rVV10 is usually too narrow, so it needn't be nearer the real one than the gap without."], "caution": "Some of these results are doubtful; see the notes after them.", "structure": {"cell": {"a": 12.504, "b": 7.031, "c": 7.184, "beta": 124.89}, "sites": [["K", "4i", 0.2472, 0, 0.7728], ["Hf", "2a", 0, 0, 0], ["Br", "4i", 0.2503, 0, 0.3182], ["Cl", "8j", 0.0339, 0.2445, 0.7965]], "relaxed_in": "r²SCAN+rVV10", "starting_structure": "a calculated one, made by putting other elements into a structure from the Materials Project or the Crystallography Open Database and relaxing it with the learned potential PET-OMat"}, "values": {"refractive_index_at_long_wavelengths": 1.79, "electronic_permittivity": 3.21, "refractive_index_at_589_nm": 1.83, "refractive_index_at_589_nm_by_polarisation": {"along b": 1.81, "at 10° from c": 1.81, "at 45° from a": 1.86}, "birefringence_at_long_wavelengths": 0.043, "birefringence_at_589_nm": 0.051, "abbe_number": 29, "onset_of_direct_absorption_at_1_per_μm_eV": 5.08, "onset_above_band_gap_eV": 0.03, "onset_of_direct_absorption_at_10_per_μm_eV": 5.18, "direct_absorption_at_589_nm_per_μm": 0, "efficiency_of_an_ideal_solar_cell_0.5_μm_thick_by_direct_absorption_percent": 0.0}, "ground_state": {"method": "r²SCAN+rVV10", "program": "dft", "energy_above_hull_meV_per_atom": 6, "magnetic_order": "none"}, "notes_on_the_results": {"notes": ["Every transition is moved up by 0.84 eV, which makes the least direct gap 5.06 eV, as in HSE06. That is also its band gap, to within 0.02 eV.", "The transition across r²SCAN+rVV10's least direct gap, at a point near k = (0.04, 0, −0.09), is weak: its Kane energy 2|p|²/m is 0.22 eV, as a mean over polarisations. Several states lie at each end, and the Kane energy is summed over those at one end. The first transition at that point whose mean Kane energy is 1 eV or more lies 0.12 eV higher.", "The polarisations' onsets lie close together: their spread, from where one reaches 1 per μm to where all do, is 0.01 eV.", "Up to 12 eV, the mean ε₂, smoothed by 0.1 eV, has peaks of 3.9 at 5.4 eV, 3.1 at 7.9 eV, 2.7 at 8.4 eV and 4.7 at 10.1 eV.", "Spin–orbit coupling, which is left out, narrows the least direct gap by 0.19 eV, and may move the onsets by as much."]}, "run_times": {"this_property": ["HSE06 single point with band energies (9 atoms, 3×3×3 k-mesh, bands at 8 k-points): 12 s on 16 vCPUs (Intel Xeon).", "r²SCAN+rVV10 single point with independent-particle optics (9 atoms, 72 k-points, 36-point k-mesh for the optics, 95 bands, k·p interpolation between the k-points): 48 s on 4 vCPUs (Intel Xeon).", "r²SCAN+rVV10 single point with independent-particle optics (9 atoms, 72 k-points, 1 k-point for the optics, 28 empty bands): 33 s on 4 vCPUs (Intel Xeon).", "Together these used 8.6 vCPU-minutes."]}}